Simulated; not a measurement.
{"formula": "K2PbHgBr6", "space_group": "R3", "property": "relaxed structure and formation energy", "method": {"name": "r²SCAN+rVV10", "program": "dft"}, "notes": ["A learned potential took the relaxation's first steps, and DFT finished it. No distortion of lower symmetry was looked for, except any that an order of spins or orbitals brings, so the crystal may be unstable against one.", "The values with spin–orbit coupling rest on a further run, with no atom moved. All the others leave it out. In our tests on four compounds of Pb, formation energies lay 0.12 eV per atom below measured enthalpies on average without the coupling, and 0.03 below with it.", "The hull is built from a list of measured and predicted phases of these elements, in the same method. Most of those were relaxed by a learned potential and then loosely by DFT, which in a few left the potential's cell as it was.", "Without spin–orbit coupling, which lowers free atoms of Tl, Pb, Bi and Po, the cohesive energy is too high.", "A label such as K1 counts that element's sites, in the structure's order.", "The formation energy is relative to bcc K, fcc Pb, solid Hg and solid Br₂.", "Our list of phases has no other structure of this formula, so none was compared.", "With spin–orbit coupling a gap in r²SCAN+rVV10 is usually too narrow, so it needn't be nearer the real one than the gap without."], "caution": "Some of these results are doubtful; see the notes after them.", "structure": {"cell": {"a": 7.876, "c": 19.375}, "sites": [["K", "3a", 0, 0, 0], ["K", "3a", 0, 0, 0.4998], ["Pb", "3a", 0, 0, 0.2201], ["Hg", "3a", 0, 0, 0.7198], ["Br", "9b", 0.0023, 0.4017, 0.459], ["Br", "9b", 0.0779, 0.7219, 0.2965]], "relaxed_in": "r²SCAN+rVV10", "before_relaxation": {"source": "a calculated one from the Alexandria database", "space_group": "R3", "cell": {"a": 7.964, "c": 20.097}, "sites": [["K", "3a", 0, 0, 0], ["K", "3a", 0, 0, 0.5001], ["Pb", "3a", 0, 0, 0.2174], ["Hg", "3a", 0, 0, 0.7176], ["Br", "9b", 0, 0.4008, 0.4549], ["Br", "9b", 0.0787, 0.7244, 0.293]]}}, "values": {"formation_energy_eV_per_atom": -1.239, "energy_above_hull_meV_per_atom": 51, "cohesive_energy_eV_per_atom": 2.7, "band_gap_eV": 1.69, "gap_is_direct": false, "least_direct_gap_eV": 2.29, "density_g_per_cm3": 4.62, "volume_Å3_per_atom": 34.7, "magnetic_order": "none", "formation_energy_with_spin_orbit_eV_per_atom": -1.208, "band_gap_with_spin_orbit_eV": 1.57, "least_direct_gap_with_spin_orbit_eV": 2.15, "dimensions_of_bonding": 3, "is_polar": true, "nearest_neighbours_Å": {"Hg–Br": 2.77, "Pb–Br": 2.95, "K–Br": 3.23}, "neighbours": {"K1": "6 Br (3 at 3.23 and 3 at 3.43 Å)", "K2": "6 Br (3 at 3.25 and 3 at 3.39 Å)", "Pb": "6 Br (3 at 2.95 and 3 at 3.03 Å) [PbBr₆ octahedron, angles 87 to 97°]", "Hg": "6 Br (3 at 2.77 and 3 at 2.86 Å) [HgBr₆ octahedron, angles 87 to 97°]", "Br1": "1 Hg at 2.77 Å, 1 Pb at 3.03 Å and 2 K at 3.25 and 3.43 Å", "Br2": "1 Hg at 2.86 Å, 1 Pb at 2.95 Å and 2 K at 3.23 and 3.39 Å"}, "lowest_mixture_of_other_formulas": [{"formula": "KHgBr3", "space_group": "Pnma", "share_of_atoms": 0.417, "formation_energy_eV_per_atom": -1.136, "structure_is_by_analogy": true}, {"formula": "KPb2Br5", "space_group": "P2_1/c", "share_of_atoms": 0.4, "formation_energy_eV_per_atom": -1.308, "structure_is_from": "the Materials Project"}, {"formula": "K4HgBr6", "space_group": "P4/mnc", "share_of_atoms": 0.183, "formation_energy_eV_per_atom": -1.602, "structure_is_by_analogy": true}], "energy_above_that_mixture_meV_per_atom": 51}, "notes_on_the_results": {"notes": ["Through its 6 Br, Pb shares corners with 6 Hg. Through its 6 Br, Hg shares corners with 6 Pb. That count leaves out K.", "No moments survive from a start with parallel spins.", "The band gap is indirect, from the zone-boundary point k = (0, 0.5, 1) to the zone-boundary point k = (0.5, 0, 0.5). The least direct gap lies at a point near k = (0.64, −0.26, 0.4). Here k is in the reciprocal axes of the conventional cell.", "Spin–orbit coupling narrows the gap in r²SCAN+rVV10 little, if at all. In our tests on such compounds of Pb, Bi or Po, that gap was typically 20 to 30% narrower than HSE06's, which may itself be too wide."], "on_the_method": {"known_error": "On compounds with a large volume per atom in our tests, it missed measured formation enthalpies by 0.06 eV per atom and volumes by 1.7% on average. Its competing phases and elements may have used any of our builds. Put on one zero, their energies agreed within 0.13 meV per atom in nine of ten, but about one magnetic run in fifty ended in another state."}}, "run_times": {"relaxation_and_ground_state": ["The learned potential PET-MAD, first guess at the structure, which DFT may not use (10 atoms): 12 s on 4 vCPUs (AMD EPYC).", "r²SCAN+rVV10 single point, 3 runs (10 atoms): from 9 s (16 k-points) to 35 s (5×5×5 k-mesh) on 4 vCPUs (Intel Xeon), summing to 71 s.", "r²SCAN+rVV10 relaxation (10 atoms, 3×3×3 k-mesh, 7 steps): 26 s on 4 vCPUs (Intel Xeon).", "r²SCAN+rVV10 single point with band energies, 2 runs (10 atoms, 3×3×3 k-mesh): 9 s (bands at 59 k-points) and 13 s (bands at 48 k-points) on 16 vCPUs (Intel Xeon).", "r²SCAN+rVV10 single point with band energies (10 atoms, 3×3×3 k-mesh, bands at 15 k-points): 16 s on 4 vCPUs (Intel Xeon).", "r²SCAN+rVV10+SOC single point with band energies, 2 runs (10 atoms, 16 k-points): 10 s (bands at 10 k-points) and 17 s (with a search for the band edges over many further k-points) on 16 vCPUs (Intel Xeon).", "Together these used 21 vCPU-minutes."]}}